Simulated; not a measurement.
{"formula": "Sr2Mg16Al", "space_group": "R3m", "property": "relaxed structure and formation energy", "method": {"name": "r²SCAN", "program": "dft", "known_error": "On alloys and other crystals with few anions or none in our tests, it missed measured formation enthalpies by 0.05 eV per atom and volumes by 1.5% on average. Its competing phases and elements may have used any of our builds. Put on one zero, their energies agreed within 0.13 meV per atom in nine of ten, but about one magnetic run in fifty ended in another state."}, "notes": ["A learned potential took the relaxation's first steps, and DFT finished it. No distortion of lower symmetry was looked for, except any that an order of spins or orbitals brings, so the crystal may be unstable against one.", "The hull is built from a list of measured and predicted phases of these elements, in the same method. Most of those were relaxed by a learned potential and then loosely by DFT, which in a few left the potential's cell as it was.", "The states at the Fermi level are averaged over about 0.1 eV.", "A label such as Sr1 counts that element's sites, in the structure's order.", "The formation energy is relative to fcc Sr (ferromagnetic in r²SCAN, unlike the real metal; the moments lower that metal by about 8 meV per Sr atom), hcp Mg and fcc Al.", "Our list of phases has no other structure of this formula, so none was compared."], "structure": {"cell": {"a": 10.406, "c": 15.353}, "sites": [["Sr", "3a", 0, 0, 0], ["Sr", "3a", 0, 0, 0.3325], ["Mg", "3a", 0, 0, 0.5785], ["Mg", "9b", 0.1658, 0.8342, 0.1546], ["Mg", "9b", 0.1685, 0.8315, 0.5008], ["Mg", "9b", 0.1661, 0.8339, 0.8463], ["Mg", "18c", 0.0001, 0.2948, 0.6676], ["Al", "3a", 0, 0, 0.7689]], "relaxed_in": "r²SCAN", "before_relaxation": {"source": "a calculated one from the Alexandria database", "space_group": "R3m", "cell": {"a": 10.447, "c": 15.355}, "sites": [["Sr", "3a", 0, 0, 0], ["Sr", "3a", 0, 0, 0.3326], ["Mg", "3a", 0, 0, 0.5776], ["Mg", "9b", 0.1651, 0.8349, 0.1539], ["Mg", "9b", 0.1682, 0.8318, 0.5008], ["Mg", "9b", 0.1678, 0.8322, 0.8465], ["Mg", "18c", 0, 0.2969, 0.6675], ["Al", "3a", 0, 0, 0.7696]]}}, "values": {"formation_energy_eV_per_atom": -0.047, "energy_above_hull_meV_per_atom": 17, "cohesive_energy_eV_per_atom": 1.87, "band_gap_eV": 0.0, "states_at_fermi_level_per_eV_per_atom": 0.44, "unenhanced_sommerfeld_coefficient_mJ_per_K2_per_mol_of_atoms": 1.04, "density_g_per_cm3": 2.05, "volume_Å3_per_atom": 25.26, "magnetic_order": "none", "dimensions_of_bonding": 3, "is_polar": true, "nearest_neighbours_Å": {"Mg–Al": 2.92, "Mg–Mg": 2.99, "Sr–Al": 3.55, "Sr–Mg": 3.69}, "neighbours": {"Sr1": "1 Al at 3.55 Å and 18 Mg at 3.69 to 4.08 Å", "Sr2": "19 Mg at 3.69 to 4.05 Å", "Mg1": "1 Al at 2.92 Å, 12 Mg (3 at 3.26, 3 at 3.32 and 6 at 3.36 Å) and 1 Sr at 3.78 Å", "Mg2": "9 Mg at 3.03 to 3.32 Å and 3 Sr (1 at 3.82, 1 at 3.85 and 1 at 4.05 Å) [distorted icosahedron]", "Mg3": "9 Mg at 2.99 to 3.26 Å, 1 Al at 3.13 Å and 2 Sr at 3.91 and 3.99 Å [icosahedron]", "Mg4": "8 Mg at 2.99 to 3.19 Å, 1 Al at 3.22 Å and 3 Sr (1 at 3.81, 1 at 3.82 and 1 at 4.08 Å) [distorted icosahedron]", "Mg5": "9 Mg at 3.00 to 3.36 Å, 1 Al at 3.44 Å and 2 Sr at 3.69 Å [distorted icosahedron]", "Al": "13 Mg at 2.92 to 3.44 Å and 1 Sr at 3.55 Å"}, "lowest_mixture_of_other_formulas": [{"formula": "Sr2Mg17", "space_group": "P6_3/mmc", "share_of_atoms": 0.833, "formation_energy_eV_per_atom": -0.053, "structure_is_from": "the Materials Project"}, {"formula": "SrMgAl3", "space_group": "I-4m2", "share_of_atoms": 0.088, "formation_energy_eV_per_atom": -0.228, "structure_is_by_analogy": true}, {"formula": "Mg", "share_of_atoms": 0.079}], "energy_above_that_mixture_meV_per_atom": 17}, "notes_on_the_results": {"notes": ["The relaxed crystal is itself among the listed phases, one from Alexandria.", "No moments survive from a start with parallel spins."]}, "run_times": {"relaxation_and_ground_state": ["The learned potential PET-MAD, first guess at the structure, which DFT may not use (19 atoms): 16 s on 4 vCPUs (AMD EPYC).", "r²SCAN single point, 2 runs (19 atoms): 17 s (80 k-points, light settings) and 46 s (3×3×3 k-mesh, spin-polarised) on 4 vCPUs (AMD EPYC).", "r²SCAN single point, 2 runs (19 atoms): 15 s (80 k-points, spin-polarised, light settings) and 18 s (200 k-points) on 16 vCPUs (AMD EPYC).", "r²SCAN relaxation (19 atoms, 108 k-points, 4 steps): 14 s on 16 vCPUs (AMD EPYC).", "r²SCAN single point with band energies (19 atoms, 108 k-points, bands at 69 k-points): 28 s on 16 vCPUs (AMD EPYC).", "Together these used 25 vCPU-minutes."]}}